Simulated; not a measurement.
{"formula": "MgHf2O5", "space_group": "Cmcm", "property": "point defect", "of": {"defect": "interstitial H"}, "method": {"name": "HSE06 supercell at one k-point, with the atoms held where r²SCAN left them after a search in PBEsol, and corrected for its size", "program": "VASP 6.6.1, with our DFT code for the band gap and the permittivities, and pydefect 0.10.1 for the correction", "known_error": "Hydrogen's levels were 0.09 eV from measured ones on average in eight semiconductors, though in wide gaps it came out deep where a shallow state is also seen."}, "notes": ["Charges from +1 to −1 were calculated, in a supercell of 80 atoms whose images lie 10.3 Å apart. There, at one mean-value k-point, away from Γ, VASP relaxed eleven defect structures with PBEsol, and then, with r²SCAN, the best at each charge that the defect held. A relaxation stops, often at its first step in the second functional, once it is predicted to gain under 4 meV more in the first or 8 meV in the second, and that gain is counted. One that runs out of steps may have up to 50 meV left. The size correction (after Kumagai and Oba) uses a static permittivity of 11.0 to 13.0 by axis.", "VASP then ran HSE06 on three of the defect's structures and on the perfect cell, with the atoms held. Those are the states that were stable in r²SCAN or might become so, and the hybrid hasn't tested any other charge. The valence-band top is the perfect cell's highest level, moved by r²SCAN's step from its k-point to the true top, and the gap of 6.5 eV is HSE06's by our DFT code. These values leave out spin–orbit coupling, which hardly changes the ground state's gap.", "Only its likeliest places were calculated, so a lower one may have been missed. Only the nearest neighbours are listed, so longer bonds may be left out.", "The remaining notes are on the crystal's structure and ground state.", "The gap in r²SCAN is typically 20 to 30% too narrow, by our tests."], "caution": "Some of these results are doubtful; see the notes after them.", "values": {"host_band_gap_eV": 6.45, "stable_charges": [1, -1], "transition_levels": [{"charges": "+1/-1", "above_valence_band_eV": 4.34, "below_conduction_band_eV": 2.11}]}, "structure": {"cell": {"a": 3.953, "b": 10.297, "c": 10.407}, "sites": [["Mg", "4c", 0, 0.1854, 0.25], ["Hf", "8f", 0, 0.1369, 0.5684], ["O", "4c", 0, 0.7717, 0.25], ["O", "8f", 0, 0.0491, 0.1136], ["O", "8f", 0, 0.3063, 0.0672]], "relaxed_in": "r²SCAN", "starting_structure": "a guess, made by putting other elements into another crystal's structure, and relaxing or resizing it with learned potentials"}, "ground_state": {"method": "r²SCAN", "program": "our DFT code", "energy_above_hull_meV_per_atom": 42, "magnetic_order": "none"}, "notes_on_the_results": {"notes": ["As the Fermi level rises through the gap, the defect's charge goes from +1 to −1. (+1/−1) lies 4.34 eV above the valence-band top and 2.11 eV below the conduction-band bottom. It takes more than one electron at once (negative U), and there the charge 0 lies 1.13 eV higher.", "Counting from the valence-band top, the study from r²SCAN's energies, in the same gap, has (+1/−1) at 4.19 eV.", "At a charge of +1, it has 1 O at 0.99 Å. At a charge of −1, it has 2 Hf at 2.06 Å and 5 O at 2.26 to 2.50 Å.", "HSE06 often makes so wide a gap too narrow, by a few tenths of an eV or, in the widest, by over 2 eV, so levels may lie further from one edge or both than is given, and one just inside the true gap may be missed."]}, "run_times": {"this_property": ["Our DFT code, r²SCAN single point (16 atoms, 48 k-points): 11 s on 4 vCPUs (AMD EPYC).", "Our DFT code, HSE06 single point with band energies (16 atoms, 24 k-points, bands at 2 k-points): 48 s on 16 vCPUs (AMD EPYC).", "Our DFT code, r²SCAN single point with band energies (16 atoms, 96 k-points, bands at 4 k-points): 11 s on 4 vCPUs (AMD EPYC).", "Our DFT code, r²SCAN DFPT Γ-point phonons, permittivity and Born charges with their ground state (16 atoms, 48 k-points, further k-points of its own for the field's response): 34 s on 16 vCPUs (AMD EPYC).", "pydefect, finite-size charge corrections, 13 runs: 2 to 3 s each on 4 vCPUs (AMD EPYC), summing to 33 s.", "Its runs, timed or not, include those on the perfect crystal, and the semilocal search for the defect's structures."]}}